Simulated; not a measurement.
{"fragment": "CHNH2", "formula": "CH3N", "face": "Co(0001)", "about": "Part of a network of reactions for the thermal atomic layer deposition of Co on itself. The slab was cut from the crystal at rev-vdW-DF2's lattice (a = 2.478, c = 4.003 Å), and is 6.0 Å thick, with its lowest 50% of atoms held. It's a magnet in rev-vdW-DF2, with up to 1.7 μB on an atom, and the learned potentials that proposed its structures take no spin. In rev-vdW-DF2's tests of this slab with Cl, CO and an adatom, a finer k-mesh than the energies' moved an energy of adsorption by up to 0.02 eV (1.2%), a wider cell (where the site was the same) by 0.01 eV (0.7%), and more held layers by 0.02 eV (0.9%), where the percentages are of those energies' mean size. r²SCAN+rVV10 makes the clean slab a stronger magnet than rev-vdW-DF2 does (1.80 μB an atom against 1.67), and can stand apart on it: counted from CH₄ and H₂, it puts a C atom 0.67 eV higher, against at most 0.13 on the pure metals without spin.", "method": "Plane-wave PAW DFT. rev-vdW-DF2 made the structures and vibrations, from starts that learned potentials proposed, and r²SCAN+rVV10, optB88-vdW and RPBE are single points on those structures. optB88-vdW is close kin to rev-vdW-DF2, so their agreement shows little, and RPBE has no dispersion, so it binds large fragments too weakly. A star marks what is adsorbed. Each fragment is alone in its cell on a clean face, where a film that grows is crowded and rough. Energies are electronic, with no zero-point energy unless they say so. The slab is Co64, with its lowest 32 atoms held, in a cell of 0.85 nm² by 22.5 Å, with a dipole correction. Its k-mesh is 2×2 shifted for structures and 3×3 shifted for energies, which are extrapolated from a Gaussian smearing of 0.2 eV. Each energy had a search for lower electronic states. rev-vdW-DF2's also tested for a magnet, and the other methods have spin only where it found one. Free molecules and solids were relaxed in rev-vdW-DF2 too, in cells and meshes of their own, and each method has one cutoff for them and the slab. Atoms count as bonded within 1.22 times the sum of their covalent radii plus 0.1 Å, and hollows of different stacking aren't told apart. Wavenumbers are with the slab held still, so by the reduced mass the stretch of a bond to one of its atoms is too low, by up to about half where that atom is much the lighter.", "search": "The learned potential PET-MAD relaxed 40 starts, which were made by docking it at random sites. It then tried 16 changes to the lowest. Another learned potential relaxed 96 more starts. DFT relaxed 3 of the proposed structures.", "known_errors": ["Against 9 binding energies of H, O and small molecules on Ru, Rh and Ir, derived from measurements, the mean absolute error was 0.33 eV (29% of the mean size) in rev-vdW-DF2, 0.49 (43%) in r²SCAN+rVV10, 0.33 (29%) in optB88-vdW and 0.29 (25%) in RPBE. In rev-vdW-DF2, all of them were too strong. RPBE's error is mostly that of NH₃ and two alkanes, which it binds too weakly or not at all. In rev-vdW-DF2, 7 differences between them of over 0.2 eV (0.61 on average) were 25% off, and 100% had the right sign. So rev-vdW-DF2 missed our pass mark (0.2 eV and 25%, with differences under 50% off and 85% right in sign). Trends between faces are barely tested. No measured case had a halogen, a precursor or a large ligand, or was on Mo or a compound.", "A random 75 early fragments were searched again, about three times as hard and from another seed. In rev-vdW-DF2 that found a state over 0.1 eV lower (3% of a mean formation energy) in 6 of them, by at most 0.8 eV. The larger ones among them had had about 50 to 65 starts on PET-MAD, where later ones have 112."], "first_starts_that_became_something_else_on_PET-MAD": {"CNH2* + H*": 7}, "formation_energy_eV": {"reaction": "CH4(g) + NH3(g) → CHNH2* + 2 H2(g)", "rev-vdW-DF2": 1.08, "r²SCAN+rVV10": 1.3, "optB88-vdW": 1.17, "RPBE": 2.11, "range": "1.03 eV, 73% of their mean size (0.22 eV without RPBE)", "signs": "agree"}, "in_rev-vdW-DF2": {"bonded": "C to 3 Co; N to 1 Co", "bonds_to_the_slab_Å": {"C1–Co(s)": [1.89, 1.99, 2.03], "N3–Co(s)": [2.06]}, "own_bonds_Å": {"C1–H2": 1.15, "C1–N3": 1.42, "N3–H4": 1.02, "N3–H5": 1.02}, "bader_charge_e": -0.32, "bader_charges_e": {"C1": -0.09, "H2": 0.01, "N3": -1.05, "H4": 0.41, "H5": 0.39}, "work_function_eV": {"clean": 5.21, "with_it": 4.19}, "d_band_centre_of_the_bonded_atoms_when_clean_eV": -1.39, "moment_of_the_cell_μB": {"clean": 106.89, "with_it": 105.35}, "largest_move_of_a_slab_atom_Å": 0.12, "wavenumbers_cm-1": "150 187 283 312 445 589 624 740 1034 1090 1244 1555 2417 3340 3454", "poses_and_their_eV_above_it_on_the_structures_mesh": [["C to 3 Co; N to 1 Co", 0.0], ["C to 3 Co; N to 1 Co", 0.02], ["C to 2 Co; N to 1 Co", 0.06]], "structure_Å": "C1 0.00 0.00 1.37; H2 -0.97 -0.43 1.81; N3 1.11 -0.46 2.12; H4 1.78 0.24 2.44; H5 0.97 -1.23 2.78; Co(s) -1.19 -0.87 0.03; Co(s) 1.34 -0.87 0.11; Co(s) 0.07 1.37 0.08"}, "run_times": ["a search for a fragment's poses with the learned potential PET-MAD (69 atoms): 129 s on 16 vCPUs (Intel Xeon).", "relaxations with a learned potential, and not DFT (69 atoms): 9 s on one shared H100.", "rev-vdW-DF2 relaxation of a slab, 4 runs (64 to 69 atoms): 82 to 243 s each on 16 vCPUs (AMD EPYC, Intel Xeon).", "rev-vdW-DF2 single point on a slab, with a search for lower electronic states, 3 runs (64 to 69 atoms): 138 to 294 s each on 16 vCPUs (AMD EPYC, Intel Xeon).", "r²SCAN+rVV10 single point on a slab, with a search for lower electronic states, 2 runs (64 to 69 atoms): 241 to 375 s each on 16 vCPUs (AMD EPYC).", "optB88-vdW single point on a slab, with a search for lower electronic states, 2 runs (64 to 69 atoms): 177 to 277 s each on 16 vCPUs (AMD EPYC, Intel Xeon).", "RPBE single point on a slab, with a search for lower electronic states, 2 runs (64 to 69 atoms): 124 to 243 s each on 16 vCPUs (AMD EPYC, Intel Xeon).", "rev-vdW-DF2 force constants of an adsorbate by finite differences in the DFT code (69 atoms): 777 s on 16 vCPUs (Intel Xeon)."]}